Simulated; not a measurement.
{"formula": "Ba3Sr3Bi2N2", "space_group": "P6_3/mmc", "property": "large polarons", "method": {"name": "r²SCAN+rVV10, by Fröhlich's model and Feynman's solution of it, from the band masses, the Born charges and the vibrations at Γ, with the response to a field in r²SCAN", "program": "dft", "known_error": "In our tests on six simple semiconductors and halides, the electrons' coupling lay within 20% of the value that follows from measurements in five (listed by Devreese, arXiv:cond-mat/0004497) and was half of it in CuCl (whose measured phonon we took from memory), and holes, edges of d or f bands and compounds of Pb, Bi or Po weren't tested."}, "notes": ["Spin–orbit coupling is left out. Where an edge is made of the levels of Bi, other than s levels, it can change that carrier's mass severalfold, and the other values change with the mass.", "Masses are in electron masses, at the polar phonons' energy from each band edge, and α is the Fröhlich coupling. The model leaves out short-range forces, which can trap a carrier whatever its α.", "The remaining notes are on the crystal's structure and ground state.", "The ground state's two gaps alone don't show whether spin–orbit coupling has inverted the bands.", "Without spin–orbit coupling, the gap in r²SCAN+rVV10 of a compound of Pb, Bi or Po can be far wider than the real one, as it is in PbTe and Bi₂Te₃.", "With spin–orbit coupling a gap in r²SCAN+rVV10 is usually too narrow, unless the bands are inverted, so it needn't be nearer the real one than the gap without."], "caution": "Some of these results are doubtful; see the notes after them.", "structure": {"cell": {"a": 7.496, "c": 12.632}, "sites": [["Ba", "6h", 0.8261, 0.6522, 0.25], ["Sr", "6g", 0.5, 0, 0], ["Bi", "2a", 0, 0, 0], ["Bi", "2c", "1/3", "2/3", 0.25], ["N", "4f", "1/3", "2/3", 0.6143]], "relaxed_in": "r²SCAN+rVV10", "starting_structure": "a calculated one from the Materials Project"}, "values": {"electron_frohlich_coupling": 1.12, "electron_polaron_binding_meV": 30, "electron_polaron_mass_m_e": 0.53, "hole_frohlich_coupling": 0.905, "hole_polaron_binding_meV": 24, "hole_polaron_mass_m_e": 0.3, "mean_longitudinal_polar_phonon_meV": 26}, "ground_state": {"method": "r²SCAN+rVV10", "program": "dft", "energy_above_hull_meV_per_atom": 11, "magnetic_order": "none"}, "notes_on_the_results": {"notes": ["ε∞ is 9.38 and ε₀ is 29.2, and 1/ε∞ − 1/ε₀, as a mean over directions, is 0.0721. The longitudinal polar modes that screen most lie between 10 and 45 meV. One mean stands for them only roughly.", "Electrons, at Γ: the conductivity mass is 0.43, and α uses ⟨√m⟩² = 0.41, over 2 bands. Summed over the polar modes, α is 1.12, and with a mean phonon of 26 meV the length √(ħ/2mω) is 18.7 Å. The polaron is bound by 29.8 meV, and its mass is 0.53. By direction and band, the masses run from about 0.26 to 0.79 or more, so one mass stands for them only roughly.", "Holes, at Γ: the conductivity mass is 0.25, and α uses ⟨√m⟩² = 0.27. Summed over the polar modes, α is 0.90, and with a mean phonon of 26 meV the length √(ħ/2mω) is 23.1 Å. The polaron is bound by 24.0 meV, and its mass is 0.30. With the band's anisotropy, the coupling is taken to add to the polaron's mass as α = 1.06 would in a round band. By direction and band, the masses run from about 0.12 to 0.42 or more, so one mass stands for them only roughly.", "The lowest vibration at Γ, at 15 cm⁻¹, is too near zero to tell whether the crystal would distort.", "With so narrow a calculated gap, ε∞ and a light band's mass can be far off, and the polarons' values with them.", "Spin–orbit coupling may invert the bands, and these values, which leave it out, could then be far off."]}, "run_times": {"this_property": ["r²SCAN+rVV10 finite-difference Γ-point phonons with their ground state (20 atoms, 75 k-points): 3.5 min on 16 vCPUs (AMD EPYC).", "r²SCAN DFPT permittivity and Born charges with their ground state (20 atoms, 75 k-points, further k-points of its own for the field's response): 2.2 min on 16 vCPUs (AMD EPYC).", "r²SCAN+rVV10 single point with band energies (20 atoms, 75 k-points, bands at 42 k-points): 15 s on 16 vCPUs (AMD EPYC).", "Together these used 96 vCPU-minutes."]}}